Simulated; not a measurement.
{"formula": "BaTl4", "space_group": "C2/m", "property": "plasma frequency and Fermi velocity", "method": {"name": "r²SCAN", "program": "The DFT code and BoltzTraP2 26.3.1", "known_error": "In our tests on 28 metals, its plasma frequencies missed the measured ones by 13% in the median and were mostly too high, most of all in the magnets Fe and FeSn, at 1.7 and 2.6 times the measured."}, "notes": ["BoltzTraP2 interpolated the bands from 3885 irreducible k-points. The sums over the Fermi surface are at 300 K, without spin–orbit coupling. The plasma frequency is Drude's, unscreened. All electrons are taken to have one mean free path λ, which isn't calculated. Correlations that make electrons heavier are left out."], "caution": "The crystal's structure or ground state is in some doubt; see the notes after the results.", "values": {"plasma_frequency_eV": 3.25, "rms_fermi_velocity_1e5_m_per_s": 5.54, "resistivity_times_mean_free_path_1e-16_ohm_m2": 27.6, "lowest_plasma_frequency_eV": 2.71, "highest_plasma_frequency_eV": 3.71, "resistivity_times_mean_free_path_along_best_axis_1e-16_ohm_m2": 21.5, "resistivity_times_mean_free_path_along_worst_axis_1e-16_ohm_m2": 37.2}, "structure": {"cell": {"a": 12.566, "b": 5.415, "c": 10.564, "beta": 115.9}, "sites": [["Ba", "4i", 0.1802, 0, 0.2107], ["Tl", "4i", 0.1277, 0, 0.822], ["Tl", "4i", 0.1535, 0, 0.5413], ["Tl", "4i", 0.4046, 0, 0.0522], ["Tl", "4i", 0.4484, 0, 0.6151]], "relaxed_in": "r²SCAN", "starting_structure": "a measured one from the Crystallography Open Database"}, "ground_state": {"method": "r²SCAN", "program": "dft", "energy_above_hull_meV_per_atom": 3, "magnetic_order": "none"}, "notes_on_the_results": {"notes": ["The plasma frequency is 3.71 eV along b, 3.25 at 10° from a and 2.71 at 10° from the normal to the ab plane, with a root mean square of 3.25. On their own k-mesh, these sums have 0.43 states per eV and atom at the Fermi level.", "The resistivity times λ is 21.5 × 10⁻¹⁶ Ω m² along b, 28.3 at 12° from the normal to the bc plane and 37.2 at 12° from c, with a harmonic mean of 27.6.", "The remaining notes are on the crystal's structure and ground state.", "Learned potentials relaxed some other structures of this formula and put them higher, and DFT didn't calculate them, so one may still be lower."]}, "run_times": {"this_property": ["r²SCAN single point with band energies, 10 runs (10 atoms, 144 k-points): from 11 s (bands at 69 k-points) to 86 s (bands at 1,943 k-points) on 16 vCPUs (AMD EPYC), summing to 5.9 min.", "BoltzTraP2, band interpolation and Boltzmann transport, 4 runs (10 atoms, 7 bands): from 4 s (69 irreducible k-points) to 11 s (1,363 irreducible k-points) on 4 vCPUs, summing to 24 s.", "BoltzTraP2, band interpolation and Boltzmann transport (10 atoms, 7 bands, 3,885 irreducible k-points): 46 s on 32 vCPUs (AMD EPYC).", "Together these used 2.0 vCPU-hours."]}}